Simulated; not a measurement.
{"formula": "CsNaSb", "space_group": "I4/mmm", "property": "spin–orbit splittings at the band edges", "method": {"name": "r²SCAN with spin–orbit coupling", "program": "dft", "known_error": "In our tests on 11 semiconductors with no atom heavier than tellurium, r²SCAN's split-off energies were typically 5% under the measured ones (in Carrier and Wei, arXiv:cond-mat/0403409), while its gaps are usually too narrow, and its spin splittings have had only one test against measurement (Sakano et al., arXiv:1205.3005)."}, "notes": ["The bands, and so the gap, were made self-consistent with spin–orbit coupling, with no atom moved.", "The crystal has an inversion, which with time reversal keeps every level twofold, so no band's spins are split.", "The ground state's gap with the coupling is from another run, whose band edges were sought in another way.", "Coordinates of k are in the reciprocal axes of the conventional cell.", "The remaining notes are on the crystal's structure and ground state.", "With spin–orbit coupling a gap in r²SCAN+rVV10 is usually too narrow, so it needn't be nearer the real one than the gap without."], "caution": "Some of these results are doubtful; see the notes after them.", "structure": {"cell": {"a": 5.474, "c": 16.432}, "sites": [["Cs", "4e", 0, 0, 0.1827], ["Na", "4c", 0, 0.5, 0], ["Sb", "4e", 0, 0, 0.4077]], "relaxed_in": "r²SCAN+rVV10", "starting_structure": "a calculated one from the Alexandria database"}, "values": {"r²SCAN_gap_without_the_coupling_eV": 0.27, "r²SCAN_gap_with_the_coupling_eV": 0.08, "valence_top_at": "Γ", "conduction_bottom_at": "near k = (0, 0, 0.52)", "valence_spin_splitting_meV": 0, "valence_spin_splitting_coefficient_α_eV_Å": 0, "conduction_spin_splitting_meV": 0, "conduction_spin_splitting_coefficient_α_eV_Å": 0}, "ground_state": {"method": "r²SCAN+rVV10", "program": "dft", "energy_above_hull_meV_per_atom": 56, "magnetic_order": "none"}, "notes_on_the_results": {"notes": ["In so narrow a gap the coupling may have inverted the bands, which this calculation doesn't check.", "Without the coupling, neither edge is a threefold level that lies clear of the other bands, so no split-off energy is given.", "The remaining notes are on the crystal's structure and ground state.", "In r²SCAN+rVV10, a gap as narrow as this crystal's is often half the real one, or less."]}, "run_times": {"this_property": ["r²SCAN single point, 2 runs (6 atoms): 4 s (36 k-points) and 9 s (147 k-points) on 4 vCPUs (Intel Xeon).", "r²SCAN single point with band energies, 2 runs (6 atoms, 100 k-points): 7 s (bands at 10 k-points) and 13 s (bands at 61 k-points) on 4 vCPUs (Intel Xeon).", "r²SCAN+SOC single point with band energies (6 atoms, 75 k-points, with a search for the band edges over many further k-points): 20 s on 16 vCPUs (Intel Xeon).", "Together these used 7.5 vCPU-minutes."]}}